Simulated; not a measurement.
{"formula": "LaPt2AuSi", "space_group": "P4/nmm", "property": "optical response and colour of a metal", "method": {"name": "r²SCAN", "program": "dft", "known_error": "In our tests on 21 metals, its reflectance near 633 nm missed the measured one by 4 percentage points in the median, but by 19 to 28 in copper, TiN and AuAl₂, and in an earlier test by 38 in VN."}, "notes": ["The spectrum is that of independent particles, without local fields or spin–orbit coupling. The free electrons' damping isn't calculated, but taken as 0.1 eV. The transitions between bands are smeared by 0.1 eV, and their lifetimes, which would smooth peaks and dips, are left out.", "A reflectance is a flat surface's at normal incidence, and the colour is that of its mirror reflection in daylight. They and ε are means over polarisations. The film is free-standing and has that mean ε, and the sunlight is AM1.5G. The sphere is far smaller than the wavelength, and a value for a range is a mean over photon energy. The dip is the lowest clear local minimum from 390 to 750 nm, and its place is only rough.", "r²SCAN puts the filled d bands of Au too high, so any transitions from them begin too low, in a true metal by some tenths of an eV. r²SCAN misplaces the f levels of La, so the transitions from or to them are unreliable.", "The lowest plasmon is taken as the first energy at which ε₁ rises through zero with an ε₂ under 2, or under 5 if that zero is sharp. The strongest peak of energy loss can lie far higher. Over 8 eV ε₁ often grazes zero, so the plasmon can be many eV wide, and another zero could have counted. Its energy hasn't been tested against measurement."], "structure": {"origin_choice": 2, "cell": {"a": 4.205, "c": 10.997}, "sites": [["La", "2c", 0.25, 0.25, 0.2525], ["Pt", "2a", 0.75, 0.25, 0], ["Pt", "2c", 0.25, 0.25, 0.6739], ["Au", "2b", 0.75, 0.25, 0.5], ["Si", "2c", 0.25, 0.25, 0.8856]], "relaxed_in": "r²SCAN", "starting_structure": "a guess, made by putting other elements into another crystal's structure, and relaxing or resizing it with learned potentials"}, "values": {"unscreened_plasma_energy_of_free_electrons_eV": 4.43, "least_unscreened_plasma_energy_over_polarisations_eV": 3.69, "polarisation_of_plasmon_and_onset": "across c", "lowest_plasmon_eV": 12.95, "interband_onset_eV": null, "reflectance_percent": {"450 nm": 43, "550 nm": 38, "633 nm": 43, "650 nm": 46}, "permittivity_at_633_nm": {"ε1": -1.2, "ε2": 9.1}, "dip_in_reflectance": {"wavelength_nm": 510, "reflectance_percent": 37}, "interband_ε2": {"0.5 eV": 85, "0.75 eV": 36, "1 eV": 27, "1.25 eV": 18, "1.5 eV": 14, "2 eV": 8.8, "3 eV": 12, "5 eV": 8.0}, "plasmonic_quality_−ε1/ε2_at_633_nm": 0.13, "colour_CIELAB": {"L*": 68, "a*": 6, "b*": -4, "C*": 7}, "sunlight_absorbed_by_an_opaque_piece_percent": 43, "daylight_through_a_10_nm_film_percent": 42, "width_of_hyperbolic_range_eV": 0.0, "absorption_of_a_small_sphere_in_water_um2_per_um3": {"400 to 700 nm": 18, "700 to 1350 nm": 7.5}, "mean_interband_ε2_from_800_to_2500_nm": 30}, "ground_state": {"method": "r²SCAN", "program": "dft", "energy_above_hull_meV_per_atom": 0, "magnetic_order": "none"}, "notes_on_the_results": {"notes": ["The free electrons' plasma energy is 4.43 eV (4.8 across c and 3.7 along c). The plasmon is given for light polarised across c, where the crystal conducts best. That polarisation's ε₁ first rises through zero at 1.97 eV, but with an ε₂ of 7.9 that is too damped to count as a plasmon. The lowest zero that is sharp, or has little loss, is the plasmon at 12.95 eV.", "Up to 8 eV, the mean ε₂ of the transitions between bands has a local peak of 13 at 2.7 eV. For light polarised across c, the ε₂ of the transitions between bands is already over 1 at 0.3 eV, the lowest energy that is looked at, so no onset is given. A clear window, in which it stays under 1 just above the plasmon, is looked for only where the plasmon lies under 5 eV.", "At 633 nm, by axis, ε is −0.30 + 7.9i across c and −2.9 + 12i along c. Depending on the polarisation, it reflects 39% across c and 50% along c, a contrast of 11 points.", "Between 0.5 and 5 eV, a small sphere of it in water absorbs with its most prominent peak at 1.90 eV, where its cross-section for each volume is 22 μm² per μm³ and ε is −1.8 + 8.1i for the polarisation that absorbs most. By 5 eV that cross-section has risen further, to 58. The sphere's plasmon needs ε₁ near −3.5 and a small ε₂.", "From 7.23 eV to 7.71 eV, ε₁ is negative for one polarisation and positive for another, and that is the widest of several such stretches. But to count as hyperbolic it has to be larger in size than ε₂ in both, and no such range is 0.05 eV wide. Within that stretch it comes nearest at 7.52 eV, where ε is 0.33 + 4.6i across c and −0.35 + 4.9i along c."]}, "run_times": {"this_property": ["r²SCAN single point with independent-particle optics (10 atoms, 300 k-points, 75-point k-mesh for the optics, 175 bands, k·p interpolation between the k-points): 90 s on 4 vCPUs (AMD EPYC)."]}}